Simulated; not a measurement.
{"formula": "Y2MnPt3Si4", "space_group": "P-4m2", "property": "altermagnetism and spin splitting", "method": {"name": "r²SCAN", "program": "dft", "known_error": "Its classing of a given order agreed with a second analysis for all 137 antiferromagnets in our tests, so it is as sure as the calculated order and structure."}, "notes": ["These values belong to the calculated collinear order, which may well not be the real one, and another order would have others.", "In the calculated order, spins are opposed in half of the Mn–Mn pairs at 4.07 Å and in all at 5.75 Å. The real crystal's pattern can be another.", "The values leave out spin–orbit coupling.", "The remaining notes are on the crystal's structure and ground state.", "r²SCAN can give a metal moments that are too large, or that the real one lacks, and can choose the wrong order."], "caution": "The crystal's structure or ground state is in some doubt; see the notes after the results.", "values": {"is_altermagnet": false, "largest_spin_moment_within_a_sphere_μB": 3.46}, "structure": {"cell": {"a": 4.068, "c": 10.315}, "sites": [["Y", "2g", 0, 0.5, 0.2502], ["Mn", "1a", 0, 0, 0], ["Pt", "1b", 0.5, 0.5, 0], ["Pt", "2g", 0, 0.5, 0.6261], ["Si", "1c", 0.5, 0.5, 0.5], ["Si", "1d", 0, 0, 0.5], ["Si", "2g", 0, 0.5, 0.8591]], "relaxed_in": "r²SCAN", "starting_structure": "a calculated one from the Alexandria database"}, "ground_state": {"method": "r²SCAN", "program": "dft", "energy_above_hull_meV_per_atom": 0, "magnetic_order": "antiferromagnetic"}, "notes_on_the_results": {"notes": ["It isn't an altermagnet, since a translation takes one spin's atoms to the other's, which makes the two spins' bands the same at every k-point. None of the orders that were searched is one.", "The remaining notes are on the crystal's structure and ground state.", "In its magnetic order, a distortion shifts atoms by up to 0.01 Å, which is averaged out in the structure that is given."]}}